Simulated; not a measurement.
{"formula": "MgFeRhO4", "space_group": "P4_122", "property": "lattice thermal conductivity", "of": {"temperature_K": 600}, "method": {"name": "the phonons' Boltzmann equation with three-phonon, four-phonon and isotope scattering but none by spins, and wave-like tunnelling between branches, on forces from r²SCAN+U", "program": "The DFT code, phono3py 4.13 and FourPhonon 1.3, with our own scripts for the force constants", "known_error": "In our test of r²SCAN near 300 K on 44 crystals that are bonded in three dimensions, it lay typically 13% above single crystals' measured values and 50% above polycrystals', and one in ten was off by a factor of 2. None of those was a metal or a magnet, or held hydrogen."}, "notes": ["The conductivity is a mean over directions, for the perfect lattice as it is at 0 K, whether or not that survives to this temperature.", "The force constants were fitted to the forces in 26 randomly displaced supercells, with Born charges found by perturbation theory with PBEsol+U, on the crystal as relaxed in that, with a U of 3.5 eV on Fe.", "The forces are those of the antiferromagnetic state that was calculated, at 0 K. Heat that the spins carry is left out, and so is their scattering of phonons. That scattering would lower the lattice's part, above all where the spins are disordered. In our test at 300 K, MnF₂, MnO and MnTe, and NiO and Fe₂O₃ with a U, came out at 0.7 to 1.4 times their measured conductivities, but Cr₂O₃ at 3.4 times.", "The strongest bonds set the cubic forces' share, which says little of a loosely held atom.", "The carriers' medians are weighted by the heat that each mode carries, and that of the free path needn't be the product of the other two. These medians follow whichever modes still carry the heat, so more scattering can raise them.", "Branches are counted from the lowest at each wavevector.", "The phonons' mesh has 245 wavevectors, and a listed mode's share of the heat is that of all its equivalent wavevectors together. The modes nearest Γ also stand for the longer waves that the mesh misses, so their shares, and those of the lowest frequencies, depend on the mesh.", "Tunnelling between branches is in the conductivity, and is left out of the shares of the heat and of the medians.", "The crystal is taken as perfectly ordered, and any mixing of its elements on one kind of site, as in a solid solution, would usually lower the conductivity, and greatly if their masses differ widely.", "An element's sites are numbered in the order in which the structure lists them.", "The heat capacity and the diffusivity too are the vibrations' alone.", "Wavevectors q are in the reciprocal axes of the conventional cell.", "The remaining notes are on the crystal's structure and ground state.", "In our tests on oxides, the gap in r²SCAN with a U missed measured ones by 0.5 eV on average, and was about as often too wide as too narrow.", "r²SCAN+U can choose the wrong magnetic order, or give one to a crystal that really has none."], "structure": {"cell": {"a": 5.995, "c": 8.524}, "sites": [["Mg", "4c", 0.2539, 0.2539, 0.375], ["Fe", "4a", 0, 0.2465, 0], ["Rh", "4b", 0.5, 0.2437, 0], ["O", "8d", 0.0126, 0.2464, 0.7612], ["O", "8d", 0.249, 0.4767, 0.99]], "relaxed_in": "r²SCAN+U (U = 2.5 eV on Fe)", "starting_structure": "a calculated one from the Open Quantum Materials Database"}, "values": {"conductivity_W_per_m_K": 11, "conductivity_by_axis_W_per_m_K": {"a": 10, "b": 10, "c": 11}, "isotopically_pure_conductivity_W_per_m_K": 11, "conductivity_in_100_nm_grains_W_per_m_K": 6.2, "conductivity_by_axis_within_one_100_nm_grain_W_per_m_K": {"a": 6.0, "b": 6.0, "c": 6.6}, "frequency_below_which_heat_is_carried_in_100_nm_grains_cm-1": {"50%": 85, "90%": 161}, "percent_of_heat_by_the_lowest_three_branches_in_100_nm_grains": 70, "lattice_thermal_diffusivity_mm2_per_s": 3.1, "isochoric_heat_capacity_MJ_per_m3_K": 3.49, "heat_carriers": {"median_free_path_nm": 68, "median_speed_km_per_s": 3.5, "median_lifetime_ps": 16, "percent_of_heat_capacity_that_carries_half_the_heat": 0.54}, "frequency_below_which_heat_is_carried_cm-1": {"50%": 72, "90%": 124}, "percent_of_heat_by_frequency_cm-1": {"0 to 40": 19, "40 to 60": 22, "60 to 80": 19, "80 to 100": 17, "100 to 120": 11, "120 to 140": 5, "140 to 160": 1, "160 to 180": 1, "over 180": 5}, "percent_of_heat_by_branch": {"1": 23, "2": 31, "3": 26, "4": 6, "5": 6, "6": 0, "7 to 84": 7}, "modes_that_carry_the_most_heat": [{"branch": 3, "at": "q = (1/7, 0, 1/5)", "equivalent_wavevectors": 8, "frequency_cm-1": 79, "speed_km_per_s": 6.8, "lifetime_ps": 21, "percent_of_heat": 6.7}, {"branch": 3, "at": "q = (1/7, 0, 0)", "equivalent_wavevectors": 4, "frequency_cm-1": 55, "speed_km_per_s": 6.7, "lifetime_ps": 32, "percent_of_heat": 5.8}, {"branch": 2, "at": "q = (1/7, 0, 0)", "equivalent_wavevectors": 4, "frequency_cm-1": 30, "speed_km_per_s": 3.7, "lifetime_ps": 93, "percent_of_heat": 5.2}, {"branch": 3, "at": "q = (1/7, 1/7, 1/5)", "equivalent_wavevectors": 8, "frequency_cm-1": 93, "speed_km_per_s": 6.3, "lifetime_ps": 13, "percent_of_heat": 3.1}, {"branch": 2, "at": "q = (1/7, 0, 1/5)", "equivalent_wavevectors": 8, "frequency_cm-1": 36, "speed_km_per_s": 3.3, "lifetime_ps": 40, "percent_of_heat": 3.0}, {"branch": 3, "at": "q = (0, 0, 1/5)", "equivalent_wavevectors": 2, "frequency_cm-1": 53, "speed_km_per_s": 6.7, "lifetime_ps": 28, "percent_of_heat": 2.5}, {"branch": 2, "at": "q = (1/7, 1/7, 1/5)", "equivalent_wavevectors": 8, "frequency_cm-1": 49, "speed_km_per_s": 3.5, "lifetime_ps": 32, "percent_of_heat": 2.5}, {"branch": 1, "at": "q = (1/7, 0, 0)", "equivalent_wavevectors": 4, "frequency_cm-1": 23, "speed_km_per_s": 3.0, "lifetime_ps": 67, "percent_of_heat": 2.4}], "heat_capacity_weighted_anharmonic_linewidth_percent_of_frequency": 2.3, "cubic_forces_at_classical_thermal_displacements_percent_of_harmonic": 22, "four_phonon_percent_of_heat_carrying_phonons_scattering": 7, "tunnelling_percent_of_conductivity": 6}, "ground_state": {"method": "r²SCAN+U", "program": "dft", "energy_above_hull_meV_per_atom": 6, "magnetic_order": "antiferromagnetic"}, "notes_on_the_results": {"notes": ["The conductivity would be 7% higher without four-phonon scattering, and 1% higher in the relaxation-time approximation.", "Our own correction for the longest sound waves, which phono3py's mesh samples poorly, gives 16% of the conductivity.", "The grains' walls are taken to scatter every phonon. The conductivity in grains includes 0.69 W/(m K) of tunnelling, which was calculated again with the walls' scattering added to the modes' widths. The values by axis within one grain include tunnelling.", "Tunnelling isn't calculated again for the mean values without four-phonon scattering and with one isotope of each element, but is held at 0.69 W/(m K).", "By the fitted force constants, the lowest optical mode at Γ is 119 cm⁻¹, moving the atoms mostly perpendicular to c, with 53% of its kinetic energy on Rh, 25% on O (12% on O1 and 12% on O2) and 22% on Fe; and the lowest mode of the waves that double the cell, at Z, is 71 cm⁻¹, moving the atoms mostly perpendicular to c, with 41% of its kinetic energy on Rh, 25% on O (13% on O2 and 12% on O1), 25% on Fe and 10% on Mg. A mode can be low because its atoms are heavy, so these shares needn't show which atom is held most loosely.", "A separate calculation of its harmonic spectrum, by frozen waves, found no imaginary mode at its own wavevectors."]}, "run_times": {"this_property": ["Drawing of randomly displaced supercells: 4 s on 4 vCPUs (AMD EPYC).", "r²SCAN+U single point, 30 runs (spin-polarised): from 97 s (168 atoms, 4 k-points) to 11 min (280 atoms, 2×2×2 k-mesh) on 16 vCPUs (Intel Xeon), summing to 2.0 h.", "PBEsol+U single point, 3 runs (56 atoms, spin-polarised): from 63 s (3×3×3 k-mesh) to 2.5 min (128 k-points) on 16 vCPUs (Intel Xeon), summing to 5.3 min.", "PBEsol+U relaxation (56 atoms, 36 k-points, spin-polarised, 6 steps): 1.7 min on 16 vCPUs (Intel Xeon).", "PBEsol+U single point with band energies, 2 runs (56 atoms, 5×5×5 k-mesh, spin-polarised): 2.7 min (bands at 16 k-points) and 2.8 min (bands at 46 k-points) on 16 vCPUs (Intel Xeon).", "PBEsol+U DFPT permittivity and Born charges with their ground state (56 atoms, 36 k-points, further k-points of its own for the field's response, spin-polarised): 2.7 min on 16 vCPUs (Intel Xeon).", "phono3py and FourPhonon, phonon Boltzmann transport with three-phonon scattering and randomly sampled four-phonon processes, after a fit of force constants to given forces (28 atoms, 245 three-phonon q-points): 4.3 min on 16 vCPUs (Intel Xeon).", "Together these used 37 vCPU-hours."]}}